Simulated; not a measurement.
{"formula": "Na5OsO4N", "space_group": "Cmcm", "property": "band gap", "method": {"name": "HSE06, without phonons or spin–orbit coupling, but for the values that name the coupling", "program": "dft", "known_error": "In our tests on 13 compounds of Ru, Rh or Os without moments, to which it gave under 2.3 eV, HSE06's gap was always wider than the measured one, by 0.35 eV on average."}, "notes": ["HSE06's band edges were sought on its k-mesh, at points where the ground state's bands lie at or near their edges, and where its own levels pointed to a narrower gap. So a place that symmetry doesn't fix is usually taken from those bands, and is only rough.", "The change that spin–orbit coupling makes to the gap is from HSE06 made self-consistent with it.", "Coordinates of k are in the reciprocal axes of the conventional cell."], "values": {"band_gap_eV": 2.49, "gap_type": "indirect", "valence_top_at": "near k = (1, 0.27, 0)", "conduction_bottom_at": "Γ", "least_direct_gap_eV": 2.59, "least_direct_gap_at": "Γ", "band_gap_with_spin_orbit_eV": 2.52, "least_direct_gap_with_spin_orbit_eV": 2.6}, "structure": {"cell": {"a": 9.698, "b": 5.797, "c": 10.642}, "sites": [["Na", "4a", 0, 0, 0], ["Na", "8e", 0.3073, 0, 0], ["Na", "8g", 0.1932, 0.1278, 0.25], ["Os", "4c", 0, 0.6895, 0.25], ["O", "16h", 0.1385, 0.1973, 0.6276], ["N", "4c", 0, 0.399, 0.25]], "relaxed_in": "r²SCAN", "starting_structure": "a guess, made by putting other elements into another crystal's structure, and relaxing or resizing it with learned potentials"}, "ground_state": {"method": "r²SCAN", "program": "dft", "energy_above_hull_meV_per_atom": 0, "band_gap_eV": 1.22, "band_gap_with_spin_orbit_eV": 1.24, "magnetic_order": "none"}, "run_times": {"this_property": ["HSE06 single point with band energies, 2 runs (22 atoms): 20 s (18 k-points, bands at 1 k-point) and 51 s (75 k-points, bands at 6 k-points) on 16 vCPUs (Intel Xeon).", "HSE06+SOC single point with band energies (22 atoms, 18 k-points, bands at 1 k-point): 2.4 min on 32 vCPUs (Intel Xeon).", "Together these used 96 vCPU-minutes."]}}